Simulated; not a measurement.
{"formula": "Cs2Pd2NpS4", "space_group": "C2/m", "property": "band gap", "method": {"name": "HSE06, without phonons or spin–orbit coupling", "program": "dft", "known_error": "In our tests HSE06 left no gap in two magnets that are measured to have one of about 1 eV or more."}, "notes": ["The calculation keeps the crystal's symmetry, so it could miss a gap that needs orbitals or charges to order, or atoms to pair.", "The remaining notes are on the crystal's structure and ground state.", "A partly filled 5f shell has several states in r²SCAN, and a calculation can end in one that is up to 0.1 eV per atom above the lowest, with another gap and another ranking of the magnetic orders. In our tests, r²SCAN's volumes for metals with moments on uranium, plutonium or americium ran from 6% too small to 15% too large.", "The ground state's moments on neptunium are the spins alone, without the orbital moments that spin–orbit coupling brings. The real moments on neptunium, and their order, may be quite different, and in many such metals they vanish.", "DFT can miss strong correlation in the 5f bands of neptunium, so the real states at the Fermi level may be quite different.", "r²SCAN+rVV10 can give a metal moments that are too large, or that the real one lacks, and can choose the wrong order."], "caution": "Some of these results are doubtful; see the notes after them.", "values": {"band_gap_eV": 0.0}, "structure": {"cell": {"a": 14.885, "b": 4.1, "c": 7.946, "beta": 107.48}, "sites": [["Cs", "4i", 0.137, 0, 0.5646], ["Pd", "4i", 0.3103, 0, -0.009], ["Np", "2a", 0, 0, 0], ["S", "4i", 0.1891, 0, 0.1528], ["S", "4i", 0.4835, 0, 0.2176]], "relaxed_in": "r²SCAN+rVV10", "starting_structure": "a calculated one from the Alexandria database"}, "ground_state": {"method": "r²SCAN+rVV10", "program": "dft", "energy_above_hull_meV_per_atom": 60, "band_gap_eV": 0.0, "band_gap_with_spin_orbit_eV": 0.0, "magnetic_order": "ferromagnetic", "kind_of_order_is_decided_in_this_method": false}, "notes_on_the_results": {"notes": ["Neither spin has a gap at the Fermi level in HSE06.", "HSE06's state is the lower of two that were found with the d or f orbitals filled differently, by 14 meV per atom.", "The remaining notes are on the crystal's structure and ground state.", "The magnetic order is undecided, since the lowest states are too close to rank with confidence."]}, "run_times": {"this_property": ["HSE06 single point with band energies, 4 runs (9 atoms, 80 k-points, bands at 9 k-points, spin-polarised): 12 to 22 min each on 16 vCPUs (Intel Xeon), summing to 65 min.", "PBEsol+U single point, 3 runs (9 atoms, 12 k-points, spin-polarised): 12 to 25 s each on 4 vCPUs (Intel Xeon), summing to 53 s.", "PBEsol+U search for the lowest filling of the orbitals (9 atoms, 12 k-points, spin-polarised, light settings): 2.4 min on 4 vCPUs (Intel Xeon).", "Together these used 18 vCPU-hours."]}}